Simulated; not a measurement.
{"formula": "EuOs4Sb12", "space_group": "Im-3", "property": "sound speeds, the Debye temperature, and rough estimates of the thermal conductivity", "method": {"name": "Christoffel's equation for sound, starting from the crystal as relaxed in revPBE", "program": "dft", "run_in": "revPBE", "by_quantity": ["Debye temperature, longitudinal speed of sound, transverse speed of sound: revPBE, from the elastic constants"], "in_general": "The elastic constants, from strained cells in the ground state's own method, give the speeds and the Debye temperature. Cahill's model gives the conductivity of a glass, and Slack's formula a rough one for the crystal, with no scattering calculated and the anharmonicity guessed from Poisson's ratio. In our test on 51 measured crystals, with r²SCAN's elastic constants, Slack's was typically off by a factor of 2.6, either way. The ground state's own program gives the stresses. Our own scripts fit the elastic constants to them, and apply the published formulas."}, "values": {"longitudinal_sound_speed_of_a_polycrystal_in_km/s": 4.07, "shear_sound_speed_of_a_polycrystal_in_km/s": 2.22, "Debye_mean_of_the_sound_speeds_in_km/s": 2.46, "highest_sound_speed_in_any_direction_in_km/s": 4.39, "lowest_sound_speed_in_any_direction_in_km/s": 1.97, "acoustic_impedance_of_a_polycrystal_in_MRayl": 37.7, "Debye_temperature_from_the_elastic_constants_in_K": 250, "least_lattice_thermal_conductivity_at_300_K_by_Cahill's_model_in_W/(m_K)": 0.53, "lattice_thermal_conductivity_at_300_K_by_Slack's_formula_in_W/(m_K)": null}, "structure": {"cell": {"a": 9.476}, "sites": [["Eu", "2a", 0, 0, 0], ["Os", "8c", 0.25, 0.25, 0.25], ["Sb", "24g", 0, 0.1572, 0.34]], "relaxed_in": "revPBE", "starting_structure": "a calculated one from the Materials Project"}, "notes_on_the_results": {"notes": ["Sound, from the elastic constants by the DFT code's revPBE: in a polycrystal 4.07 km/s lengthwise and 2.22 in shear, from a bulk modulus of 92.3 GPa, a shear modulus of 45.7 GPa and a density of 9.27 g/cm³. Its acoustic impedance is 37.7 MRayl.", "The three waves' speeds in km/s are 4.39, 1.97 and 1.97 along a. Over all directions they range from 1.97 to 4.39.", "Debye temperature: 250 K, from a mean speed of 2.46 km/s, which is over the single crystal's directions and weights the slowest waves most.", "Cahill's model gives 0.53 W/(m K) at 300 K for the conductivity that its lattice would have as a glass, which is roughly the least that it could have.", "In revPBE it is a metal, whose electrons carry and scatter heat, so Slack's estimate is left out."]}, "run_times": {"this_calculation": ["revPBE relaxation in a fixed cell for the elastic constants, 3 runs (17 atoms, 9×9×9 k-mesh, spin-polarised): from 86 s (3 steps) to 9.5 min (5 steps) on 16 vCPUs (AMD EPYC), summing to 20 min."]}}